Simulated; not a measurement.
{"formula": "MgRuAs", "space_group": "P-62m", "property": "Mössbauer parameters", "of": {"nucleus": "99Ru"}, "method": {"name": "r²SCAN", "program": "dft", "known_error": "In our tests its isomer shifts missed 11 measured ones by 0.06 mm/s on average, of a range of 1.9."}, "notes": ["The parameters are for atoms at rest. Velocities are for the γ ray of 89.4 keV. The coupling is eQVzz, for the excited level's tabulated quadrupole moment Q of +231 mb (Stone, IAEA, INDC(NDS)-0833, 2021).", "The isomer shift is against Ru metal, from the density at the nucleus by a straight line that is fitted to the measured shifts of 11 sites. Four of those are complex ions, which we calculated in salts of our own choice. We haven't compared this nucleus's calculated couplings with measured ones."], "caution": "The crystal's structure or ground state is in some doubt; see the notes after the results.", "structure": {"cell": {"a": 6.702, "c": 3.605}, "sites": [["Mg", "3f", 0.4017, 0, 0], ["Ru", "3g", 0.749, 0, 0.5], ["As", "1a", 0, 0, 0], ["As", "2d", "1/3", "2/3", 0.5]], "relaxed_in": "r²SCAN", "starting_structure": "a calculated one from the Alexandria database"}, "values": {"sites": {"Ru": {"isomer_shift_mm_per_s": -0.6, "quadrupole_coupling_mm_per_s": 0.57, "Vzz_1e21_V_per_m2": 7.32, "asymmetry": 0.51, "Vzz_axis": "along c"}}}, "ground_state": {"method": "r²SCAN", "program": "dft", "energy_above_hull_meV_per_atom": 81, "magnetic_order": "none"}, "notes_on_the_results": {"notes": ["By Löwdin's projections, Ru's d orbitals hold 7.73 electrons, and dxy + dx²−y² − (dxz + dyz)/2 − dz² is −0.08, with z along the axis of Vzz. These counts move charge from anions to cations, so they compare only between sites with like neighbours, and to about 0.03 electron. A positive imbalance makes Vzz more positive, but uneven p orbitals, which aren't counted, often outweigh it.", "The remaining notes are on the crystal's structure and ground state.", "Another structure of this formula, one from Alexandria in space group P4/nmm, lies 25 meV per atom below the crystal."]}, "run_times": {"this_property": ["r²SCAN single point with electric field gradients (9 atoms, 3,312 k-points): 10 s on 16 vCPUs (AMD EPYC).", "r²SCAN single point with electric field gradients (9 atoms, 1,800 k-points): 72 s on 4 vCPUs (Intel Xeon).", "r²SCAN single point (9 atoms, 896 k-points): 62 s on 4 vCPUs (Intel Xeon).", "Together these used 12 vCPU-minutes."]}}